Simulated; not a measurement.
{"material": "amorphous Y₂O₃", "defect": "Be in place of Y", "method": "These results are calculated by density functional theory, in the hybrid HSE06 unless a key names another functional. The film is modelled by 6 periodic cells, with no surface, which were chosen from 12 for a low energy and a wide gap. First the learned potential PET-MAD-S 1.6 quenched them from the melt at about 600 K/ps, with springs to keep hot anions from pairing. r²SCAN then aged each by keeping whichever of over 100 local disturbances lowered it, and r²SCAN+rVV10 relaxed it to zero stress. Plain r²SCAN then relaxed its atoms once more. Each site is a random Y atom of a cell. The film only relaxes about the defect, and isn't melted or annealed with it, so an impurity that was there during growth may be bonded otherwise. Our plane-wave PAW DFT code relaxed each charge at fixed volume and spin, first in r²SCAN (500 eV) from distorted starts and from the neighbouring charges' structures, and then in HSE06 (450 eV) from the best of those, at the k-point (¼, ¼, ¼), with Γ too for the band edges. Spin–orbit coupling and zero-point motion are left out. Charged cells have Kumagai and Oba's correction, and vertical levels that of Gake et al., both in our own code, with the film's dielectric constants from perturbation theory in r²SCAN, at Γ in one to three of its cells.", "known_error": "In our tests, mostly on vacancies, H and main-group guests in oxides and nitrides, a site's thermodynamic level in HSE06 moved by 0.05 eV in VASP at the same structures (root mean square), by 0.2 in a cell four times as large, and by 0.2 with 60% more starts, which moved a mean of six sites by 0.1. Most hardly moved, and a few by 1 eV or more. Those starts moved HSE06's vertical levels by 0.4 eV, and formation energies in both HSE06 and r²SCAN by 0.2, apart from two sites in Si₃N₄. Where we compared them, HSE06's gaps of such cells lay from about 1.5 eV under measured ones (SiO₂ and AlN) to about 1 over (Nb₂O₅), so whether a level near an edge is in a real film's gap isn't settled.", "check_against_measurements": "In HSE06, eleven vertical levels in amorphous oxides were 0.9 eV from measured absorption, photoemission and detrapping energies (root mean square), which misses our bar of 0.6, though an absorption also has the attraction that these leave out. The error in a change was 1.2 eV, against 2.1 for predicting none. HSE06's thermodynamic levels in two silicate glasses failed against redox potentials in melts: under 80% of pairs were in order, and changes were worse than predicting none. A melt compensates each charge and these cells don't, and the errors follow the defect's charge, by about 1 eV for each unit.", "definitions": "A level is the Fermi level at which two relaxed charges are equal in energy, whatever barrier lies between them. A vertical level keeps the atoms of its first charge, and has no attraction between electron and hole. Each method's edges are its own highest filled and lowest empty levels of the same cell with nothing added. They can be tail states, and they and the film's own traps can lie on the miscoordinated atoms that a fast quench leaves. U is the level at which a charge gains an electron less that at which it loses one. It is given only at sites where every carrier is on or beside the defect, and the spin on the Be changes in both steps with no bond between anions made or broken, so its mean needn't be the difference of the mean levels. A carrier counts as spread if under about half of it lies in a sphere of 15 atoms' volume. So small a cell can't hold a shallow, hydrogen-like state. A state with no unpaired electron is spin-restricted. Each method has its own state of each charge, which is the lowest that it found, except that one with a spread carrier has to be 0.7 eV lower to count, and one with a carrier trapped elsewhere 0.5 eV. Charges that weren't tried can be lower, as the film itself can trap further carriers. A bond is any contact within 0.45 Å of the covalent radii's sum that no third atom bridges at over 80°. Formation energies have the Fermi level at the method's own valence edge, and exchange atoms with hcp Be and hcp Y. They leave out what the glass itself gained, where undoing the defect shows a gain. If the Be held all the change, its formal valence would be the charge plus 3. An atom's spin or share is that in its Voronoi cell.", "charges_tried": ["0", "−1"], "site": "3 of 6", "place_angstrom": [6.3, 8.26, 10.08], "bonds_of_the_Y_that_was_there_in_r2scan": "O at 2.17, O at 2.25, O at 2.25, O at 2.31, O at 2.33, O at 2.53 Å", "the_host_cells_atoms_by_number_of_bonds_in_r2scan": {"O": {"3": 8, "4": 50, "5": 5}, "Y": {"5": 8, "6": 29, "7": 5}}, "structure_before_relaxing_made_from_the_r2scan_host": {"lattice_angstrom": [[11.461, 0.265, 0.094], [0.265, 11.883, 0.125], [0.094, 0.125, 11.383]], "positions_angstrom": {"O1": [6.71, 1.31, 3.44], "O2": [4.58, 6.41, 10.09], "O3": [4.72, 5.18, 1.33], "O4": [3.62, 2.58, 8.12], "O5": [1.41, 2.02, 0.9], "O6": [9.84, 6.15, 3.15], "O7": [6.94, 0.76, 10.71], "O8": [3.59, 11.79, 5.67], "O9": [6.37, 10.37, 5.08], "O10": [2.15, 11.18, 8.25], "O11": [0.48, 10.54, 5.51], "O12": [2.15, 4.86, 11.24], "O13": [4.15, 1.92, 2.2], "O14": [1.6, 4.61, 2.91], "O15": [4.21, 11.12, 2.87], "O16": [2.88, 2.6, 5.21], "O17": [5.67, 2.54, 5.7], "O18": [8.7, 9.06, 3.64], "O19": [7.42, 6.36, 9.62], "O20": [11.04, 9.71, 8.73], "O21": [11.28, 8.02, 6.42], "O22": [7.31, 3.06, 0.83], "O23": [10.63, 5.05, 0.71], "O24": [3.86, 7.91, 2.62], "O25": [1.41, 9.98, 10.68], "O26": [9.98, 2.4, 0.68], "O27": [8.78, 3.75, 6.61], "O28": [8.49, 0.6, 5.7], "O29": [8.32, 6.71, 6.5], "O30": [1.1, 4.23, 8.65], "O31": [-0.27, 1.74, 9.38], "O32": [0.36, 8.18, 3.08], "O33": [2.91, 9.12, 5.62], "O34": [4.68, 5.31, 4.42], "O35": [1.42, 7.47, 0.61], "O36": [7.16, 11.08, 1.8], "O37": [1.02, 0.93, 3.74], "O38": [6.87, 3.22, 9.31], "O39": [7.2, 8.75, 0.53], "O40": [5.21, 5.1, 7.82], "O41": [10.17, 2.69, 3.69], "O42": [10.24, 11.42, 3.48], "O43": [10.7, 6.84, 9.01], "O44": [4.76, 9.11, 8.6], "O45": [5.89, 11.78, 7.91], "O46": [9.0, 0.25, 9.08], "O47": [8.81, 9.64, 6.3], "O48": [10.35, 11.24, 0.39], "O49": [10.15, 7.96, 0.41], "O50": [6.57, 7.58, 3.22], "O51": [7.8, 4.4, 3.88], "O52": [0.31, 1.78, 6.39], "O53": [4.58, 9.03, 11.45], "O54": [4.51, 3.21, 10.85], "O55": [9.44, 4.22, 9.52], "O56": [1.48, 11.01, 1.97], "O57": [2.05, 7.65, 8.48], "O58": [11.37, 4.82, 5.98], "O59": [4.24, 12.1, 10.81], "O60": [2.87, 5.96, 6.44], "O61": [7.75, 5.72, 1.06], "O62": [5.25, 7.91, 6.1], "O63": [7.92, 9.5, 9.15], "Y64": [11.04, 1.03, 2.0], "Y65": [9.46, 8.31, 7.87], "Y66": [5.46, 9.4, 2.04], "Y67": [8.03, 11.24, 3.84], "Y68": [7.23, 8.31, 5.23], "Y69": [8.01, 11.31, 7.62], "Y70": [7.66, 2.53, 5.04], "Y71": [4.81, 10.2, 6.58], "Y72": [10.77, 3.45, 7.81], "Y73": [10.59, 9.27, 4.7], "Y74": [9.08, 3.98, 2.0], "Y75": [9.42, 5.37, 5.15], "Y76": [1.3, 9.39, 7.14], "Y77": [3.5, 6.97, 0.63], "Y78": [10.61, 0.78, 5.13], "Y79": [6.14, 5.49, 2.93], "Y80": [0.55, 7.94, 10.06], "Y81": [7.42, 4.87, 7.98], "Y82": [0.34, 3.37, 10.84], "Y83": [11.73, 9.68, 1.36], "Y84": [3.05, 3.69, 1.46], "Y85": [4.22, 4.07, 6.13], "Y86": [2.85, 0.4, 1.17], "Y87": [11.43, 11.69, 9.73], "Y88": [4.18, 7.09, 7.9], "Y89": [8.35, 10.78, 11.15], "Y90": [3.31, 4.37, 9.44], "Y91": [0.86, 6.01, 7.26], "Y92": [8.53, 7.68, 1.98], "Y93": [6.23, 4.71, 11.03], "Y94": [2.33, 1.22, 7.0], "Y95": [0.31, 6.13, 2.0], "Y96": [3.45, 10.3, 9.93], "Y97": [6.14, 1.29, 1.32], "Y98": [5.28, 1.55, 9.31], "Y99": [0.92, 3.1, 4.39], "Y100": [3.65, 7.23, 4.65], "Y101": [4.55, 1.22, 4.29], "Y102": [9.39, 6.13, 10.63], "Y103": [8.68, 2.21, 10.31], "Y104": [2.3, 10.75, 4.1], "Be105": [6.3, 8.26, 10.08]}}, "gap_in_hse06_ev": 5.29, "gap_in_r2scan_ev": 4.3, "levels": [{"charges": "0/−1", "above_valence_edge_in_hse06_ev": 0.99, "below_conduction_edge_in_hse06_ev": 4.31, "above_valence_edge_in_r2scan_ev": 0.32, "notes_on_hse06": ["Here a carrier lies mainly on the film's atoms beyond the defect's first neighbours at charge 0, in a trap that the film has anyway or that the defect made."]}], "states_in_hse06": [{"charge": "0", "unpaired_electrons": 1, "carriers": "some trapped elsewhere in the film", "lowest_of_the_charges_tried_at_fermi_levels": "below 0.99 eV", "formation_energy_in_r2scan_ev": 5.3, "bonds_of_the_added_Be": "O at 1.57, O at 1.58, O at 1.59 Å", "atoms_with_most_spin": [{"atom": "O24", "spin": 0.63, "from_the_added_atom_angstrom": 5.0, "bonds": "Y at 2.28, Y at 2.31, Y at 2.37, Y at 2.89 Å"}, {"atom": "O50", "spin": 0.35, "from_the_added_atom_angstrom": 4.6, "bonds": "Y at 2.23, Y at 2.38, Y at 2.42, Y at 2.43 Å"}], "other_minima": [{"uncorrected_energy_over_this_in_hse06_ev": 0.16, "unpaired_electrons": 1}, {"uncorrected_energy_over_this_in_hse06_ev": 0.31, "unpaired_electrons": 1}], "unpaired_electrons_tried_in_either_method": [1], "starts": {"HSE06": 3, "r²SCAN": 9}, "largest_force_ev_per_angstrom": 0.014, "relaxed_positions_of_atoms_that_moved_over_0.15_angstrom": {"O2": [4.43, 6.1, 10.05], "O9": [6.57, 10.43, 5.25], "O10": [1.95, 11.38, 8.32], "O12": [2.04, 4.71, 11.24], "O19": [7.63, 6.8, 9.54], "O24": [4.26, 7.72, 2.62], "O31": [-0.48, 1.75, 9.38], "O33": [2.93, 9.15, 5.44], "O39": [7.32, 8.64, 0.21], "O40": [5.46, 5.23, 7.66], "O44": [3.93, 9.28, 8.21], "O49": [10.26, 7.84, 0.47], "O50": [6.46, 7.71, 3.14], "O53": [4.37, 9.11, 11.47], "O57": [2.05, 7.44, 8.57], "O60": [3.01, 6.0, 6.52], "Y66": [5.49, 9.49, 1.79], "Y76": [1.53, 9.39, 7.22], "Y77": [3.6, 6.97, 0.47], "Y81": [7.55, 5.02, 8.0], "Y88": [4.3, 7.12, 8.06], "Y100": [3.79, 7.23, 4.8], "Be105": [7.49, 8.29, 10.09]}}, {"charge": "−1", "unpaired_electrons": 0, "lowest_of_the_charges_tried_at_fermi_levels": "above 0.99 eV", "formation_energy_in_r2scan_ev": 5.62, "correction_included_in_hse06_ev": 0.31, "bonds_of_the_added_Be": "O at 1.57, O at 1.57, O at 1.59 Å", "unpaired_electrons_tried_in_either_method": [0], "starts": {"HSE06": 1, "r²SCAN": 7}, "largest_force_ev_per_angstrom": 0.034, "relaxed_positions_of_atoms_that_moved_over_0.15_angstrom": {"O2": [4.42, 6.12, 10.04], "O9": [6.54, 10.41, 5.16], "O10": [1.95, 11.38, 8.33], "O12": [2.02, 4.68, 11.25], "O19": [7.64, 6.79, 9.53], "O24": [4.04, 7.75, 2.61], "O31": [-0.48, 1.74, 9.38], "O33": [2.92, 9.15, 5.47], "O39": [7.37, 8.59, 0.22], "O40": [5.48, 5.24, 7.64], "O44": [3.97, 9.28, 8.23], "O48": [10.3, 11.1, 0.36], "O49": [10.28, 7.82, 0.46], "O53": [4.42, 9.17, 11.52], "O57": [2.04, 7.47, 8.55], "Y76": [1.53, 9.4, 7.23], "Y81": [7.56, 5.03, 8.01], "Y88": [4.3, 7.12, 8.02], "Be105": [7.51, 8.27, 10.1]}}]}